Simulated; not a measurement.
{"formula": "SrTiO3", "space_group": "Pm-3m", "property": "the optical frequencies, with the atoms that move in each", "method": {"name": "lattice dynamics at Γ, starting from the crystal as relaxed in B3LYP", "program": "our DFT code", "run_in": "B3LYP", "as_run": ["Our DFT code calculated the vibrations at Γ by perturbation theory in B3LYP, for the relaxed crystal."], "in_general": "The harmonic frequencies at the zone centre of the primitive cell are calculated in the ground state's own method and magnetic order, for a metal or an insulator. They leave out the longitudinal shift, anharmonicity and the rest of the zone, so they can't show that a crystal is stable. Against 15 or more crystals' measurements, r²SCAN's and HSE06's highest frequency was typically 2 or 3% off, more if soft. Our DFT code gives the force constants, or VASP the forces on displaced atoms, from which our own scripts take them. The scripts impose the crystal's symmetry and the acoustic sum rule, and find the modes.", "caveats": ["An imaginary frequency means that in B3LYP the crystal would distort along that vibration."]}, "notes": ["Our DFT code calculated the vibrations at Γ by perturbation theory in B3LYP, for the relaxed crystal."], "caution": "Some of these results are doubtful; see the notes after them.", "values": {"lowest_optical_vibration_at_Γ_in_cm⁻¹": -165, "highest_vibration_at_Γ_without_the_longitudinal_shift_in_cm⁻¹": 522}, "structure": {"cell": {"a": 3.928}, "sites": [["Sr", "1a", 0, 0, 0], ["Ti", "1b", 0.5, 0.5, 0.5], ["O", "3c", 0, 0.5, 0.5]], "relaxed_in": "B3LYP", "starting_structure": "a measured one from the Crystallography Open Database"}, "notes_on_the_results": {"notes": ["Optical vibrations at Γ in cm⁻¹, each with the element that has the largest share of its kinetic energy: 165i (×3, 63% O), 151 (×3, 50% Sr), 253 (×3, 100% O), 522 (×3, 98% O). In a polar crystal these are the transverse frequencies.", "An imaginary frequency means that in B3LYP the crystal would distort along that vibration. Moving the atoms along the vibration at 165i cm⁻¹ would lower the space group to P4mm, R3m or Amm2, or further, depending on how its components are combined.", "With an imaginary vibration, no element's frequency in step with its copies is given, nor the root mean square of all."]}, "run_times": {"this_calculation": ["Our DFT code, B3LYP DFPT Γ-point phonons with their ground state (5 atoms, 256 k-points): 4.3 min on 16 vCPUs (Intel Xeon)."]}}